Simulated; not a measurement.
{"formula": "SrLaPd4In2", "space_group": "P-6m2", "property": "optical response and colour of a metal", "method": {"name": "r²SCAN", "program": "dft", "known_error": "In our tests on 21 metals, its reflectance near 633 nm missed the measured one by 4 percentage points in the median, but by 19 to 28 in copper, TiN and AuAl₂, and in an earlier test by 38 in VN."}, "notes": ["The spectrum is that of independent particles, without local fields or spin–orbit coupling. The free electrons' damping isn't calculated, but taken as 0.1 eV. The transitions between bands are smeared by 0.1 eV, and their lifetimes, which would smooth peaks and dips, are left out.", "A reflectance is a flat surface's at normal incidence, and the colour is that of its mirror reflection in daylight. They and ε are means over polarisations. The film is free-standing and has that mean ε, and the sunlight is AM1.5G. The sphere is far smaller than the wavelength, and a value for a range is a mean over photon energy.", "r²SCAN misplaces the f levels of La, so the transitions from or to them are unreliable.", "The lowest plasmon is taken as the first energy at which ε₁ rises through zero with an ε₂ under 2, or under 5 if that zero is sharp. The strongest peak of energy loss can lie far higher. Over 8 eV ε₁ often grazes zero, so the plasmon can be many eV wide, and another zero could have counted. Its energy hasn't been tested against measurement."], "structure": {"cell": {"a": 4.639, "c": 9.778}, "sites": [["Sr", "1a", 0, 0, 0], ["La", "1d", "1/3", "2/3", 0.5], ["Pd", "2g", 0, 0, 0.3288], ["Pd", "2h", "1/3", "2/3", 0.1974], ["In", "2i", "2/3", "1/3", 0.2536]], "relaxed_in": "r²SCAN", "starting_structure": "a calculated one from the Open Quantum Materials Database"}, "values": {"unscreened_plasma_energy_of_free_electrons_eV": 4.93, "least_unscreened_plasma_energy_over_polarisations_eV": 3.37, "polarisation_of_plasmon_and_onset": "across c", "lowest_plasmon_eV": 9.98, "interband_onset_eV": null, "reflectance_percent": {"450 nm": 41, "550 nm": 43, "633 nm": 59, "650 nm": 62}, "permittivity_at_633_nm": {"ε1": -3.2, "ε2": 9.1}, "interband_ε2": {"0.5 eV": 90, "0.75 eV": 32, "1 eV": 13, "1.25 eV": 9.9, "1.5 eV": 8.7, "2 eV": 8.8, "3 eV": 7.8, "5 eV": 4.3}, "plasmonic_quality_−ε1/ε2_at_633_nm": 0.36, "colour_CIELAB": {"L*": 73, "a*": 8, "b*": 5, "C*": 9}, "sunlight_absorbed_by_an_opaque_piece_percent": 38, "daylight_through_a_10_nm_film_percent": 44, "width_of_hyperbolic_range_eV": 0.0, "absorption_of_a_small_sphere_in_water_um2_per_um3": {"400 to 700 nm": 29, "700 to 1350 nm": 5.8}, "mean_interband_ε2_from_800_to_2500_nm": 24}, "ground_state": {"method": "r²SCAN", "program": "dft", "energy_above_hull_meV_per_atom": 14, "magnetic_order": "none"}, "notes_on_the_results": {"notes": ["The free electrons' plasma energy is 4.93 eV (5.5 across c and 3.4 along c). The plasmon is given for light polarised across c, where the crystal conducts best. That polarisation's ε₁ first rises through zero at 5.11 eV, but with an ε₂ of 4.4 that is too damped to count as a plasmon. With such a loss a zero counts only if its width is under a fifth of its energy, and this one's width is 4.07 eV. The lowest zero that is sharp, or has little loss, is the plasmon at 9.98 eV.", "For light polarised across c, the ε₂ of the transitions between bands is already over 1 at 0.3 eV, the lowest energy that is looked at, so no onset is given. A clear window, in which it stays under 1 just above the plasmon, is looked for only where the plasmon lies under 5 eV.", "At 633 nm, by axis, ε is −5.5 + 4.8i across c and 1.3 + 18i along c. Depending on the polarisation, it reflects 63% across c and 50% along c, a contrast of 12 points by the unrounded values.", "Between 0.5 and 5 eV, a small sphere of it in water absorbs with its most prominent peak at 4.88 eV, where its cross-section for each volume is 85 μm² per μm³ and ε is −1.1 + 4.3i for the polarisation that absorbs most. The sphere's plasmon needs ε₁ near −3.5 and a small ε₂.", "From 2.48 eV to 3.68 eV, ε₁ is negative for one polarisation and positive for another, and that is the widest of several such stretches. But to count as hyperbolic it has to be larger in size than ε₂ in both, and no such range is 0.05 eV wide. Within that stretch it comes nearest at 2.76 eV, where ε is −2.1 + 8.2i across c and 2.0 + 7.6i along c."]}, "run_times": {"this_property": ["r²SCAN single point with independent-particle optics (8 atoms, 500 k-points, 150 bands, k·p interpolation between the k-points): 2.1 min on 4 vCPUs (AMD EPYC)."]}}